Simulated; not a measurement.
{"fragment": "Cl", "formula": "Cl", "covered_by": "Cu*, 8 in the cell, or 5.5 a nm²", "face": "θ-CuAl₂(001)", "about": "Part of a network of reactions for the thermal atomic layer deposition of CuAl2 on itself. The slab was cut from the crystal at rev-vdW-DF2's lattice (a = 6.044, c = 4.870 Å), and is 7.1 Å thick, with its lowest 55% of atoms held and Al outermost. In rev-vdW-DF2 it had the lowest surface energy of 29 endings of 9 low-index faces that aren't polar, each in its smallest cell, at chemical potentials midway between those of the film's equilibria with its two neighbouring solids. In rev-vdW-DF2's tests of this slab with Cl, CO and an adatom, a finer k-mesh than the energies' moved an energy of adsorption by up to 0.07 eV (5.8%), a wider cell (where the site was the same) by 0.02 eV (1.8%), and more held layers by 0.10 eV (8.0%), where the percentages are of those energies' mean size. The film is taken to be this form of the crystal, though it may grow in another, or be amorphous.", "method": "Plane-wave PAW DFT in our DFT code. rev-vdW-DF2 made the structures and vibrations, from starts that learned potentials proposed, and r²SCAN+rVV10, optB88-vdW and RPBE are single points on those structures. optB88-vdW is close kin to rev-vdW-DF2, so their agreement shows little. RPBE has no dispersion, so it binds large fragments too weakly, to the slab and to each other. A star marks what is adsorbed. Energies are electronic, with no zero-point energy unless they say so. PET-MAD ran with D3 dispersion. The slab is Al64Cu24, with its lowest 48 atoms held, in a cell of 1.46 nm² by 22.5 Å, with a dipole correction. Its k-mesh is 3×3 for structures and 3×3 for energies, which are extrapolated from a Gaussian smearing of 0.2 eV. Each energy had a search for lower electronic states. rev-vdW-DF2's also tested for a magnet, and the other methods have spin only where it found one. In a bond or a structure the slab's atoms are marked (s) and the layer's (l), and z is from the slab's highest atom under the layer alone. Atoms count as bonded within 1.22 times the sum of their covalent radii plus 0.1 Å, and hollows of different stacking aren't told apart. Wavenumbers are with the slab held still, so by the reduced mass the stretch of a bond to one of its atoms is too low, by up to about half where that atom is much the lighter. The layer is held still too, so the stretch of a heavy atom's bond to one of its light atoms can be several times too low. The layer serves as the surface. Its atoms stay near their places in the lowest arrangement found in which all touch the slab, and none of the slab's moves by over about 1.8 Å. Each energy is taken against that layer alone. Whatever the equation names is added to the whole layer. Whether such a layer would form, or last at a process's temperature, isn't tested here.", "the_layer_alone_in_rev-vdW-DF2": {"copies_by_their_bonds": {"Cu to 4 Al and 1 Cu": 3, "Cu to 5 Al and 2 Cu": 2, "Cu to 4 Al": 1, "Cu to 4 Al and 2 Cu": 1, "Cu to 6 Al and 2 Cu": 1}, "contacts_of_bonding_length_between_copies": {"Cu–Cu": 6}, "it_rebuilds_the_face": "It moves atoms of the slab by up to about 1.2 Å."}, "known_errors": ["Against 9 binding energies of H, O and small molecules on Ru, Rh and Ir, derived from measurements, the mean absolute error was 0.33 eV (29% of the mean size) in rev-vdW-DF2, 0.49 (43%) in r²SCAN+rVV10, 0.33 (29%) in optB88-vdW and 0.29 (25%) in RPBE. In rev-vdW-DF2, all of them were too strong. RPBE's error is mostly that of NH₃ and two alkanes, which it binds too weakly or not at all. In rev-vdW-DF2, 7 differences between them of over 0.2 eV (0.61 on average) were 25% off, and 100% had the right sign. So rev-vdW-DF2 missed our pass mark (0.2 eV and 25%, with differences under 50% off and 85% right in sign). Trends between faces are barely tested. No measured case had a halogen, a precursor or a large ligand, or was on Mo or a compound.", "That check is of clean faces. Among spectators only two values were checked, water's binding among O on Ru and CO's barrier to burning among O on Rh (with 0.44 of a layer, against the measured 0.5), and the mean absolute error was 0.18 eV (20% of the mean size) in rev-vdW-DF2, 0.33 (37%) in r²SCAN+rVV10, 0.18 (21%) in optB88-vdW and 0.27 (30%) in RPBE. These are too few for a pass.", "A lower arrangement may exist. A fragment that is no step's reactant has seldom had such a start.", "Of 161 random states and tops on covered faces, a search twice as long from another seed found one lower by over 0.1 eV for 29 (18%), by 1.12 eV at most, and only a higher one for 25. It found one for 1 of the 2 that had none.", "In 14 random cases with no spin in the narrower cells, VASP's r²SCAN+rVV10 gave the saddles' heights over their two ends within 0.008 eV of this program's on average (1.0% of their mean size), and 0.04 eV at worst."], "search": "The learned potential PET-MAD relaxed 32 starts. Another learned potential relaxed the lowest again, with more starts. DFT relaxed 5 of the proposed structures.", "reaction": "Cl(g) → Cl*", "its_energy_eV": {"covered": {"rev-vdW-DF2": -3.98, "r²SCAN+rVV10": -4.09, "optB88-vdW": -3.99, "RPBE": -3.63, "range": "0.46 eV, 12% of their mean size (0.11 eV without RPBE)", "signs": "agree"}, "clean": {"rev-vdW-DF2": -3.9, "r²SCAN+rVV10": -3.91, "optB88-vdW": -3.94, "RPBE": -3.58}}, "rise_from_the_clean_face_eV": {"rev-vdW-DF2": -0.08, "r²SCAN+rVV10": -0.18, "optB88-vdW": -0.06, "RPBE": -0.05, "range": "0.13 eV, of values near zero (0.12 eV without RPBE)", "signs": "agree"}, "in_rev-vdW-DF2": {"bonded": "Cl to 1 Al", "bonded_on_the_clean_face": "Cl to 1 Al", "bonds_to_the_slab_Å": {"Cl1–Al(s)": [2.15]}, "bader_charge_e": -0.82, "work_function_eV": {"the_layer_alone": 4.52, "with_it": 4.8}, "structure_Å": "Cl1 0.00 0.00 2.15; Al(s) 0.10 0.03 0.00"}, "run_times": ["a search for a fragment's layers with the learned potential PET-MAD (123 atoms): 3,510 s on 16 vCPUs (AMD EPYC).", "anneals by molecular dynamics, and relaxations with a learned potential, and not DFT (96 atoms): 100 s on one shared H100.", "relaxations with a learned potential, and not DFT, 2 runs (96 to 97 atoms): 1 to 7 s each on one shared H100.", "rev-vdW-DF2 relaxation of a slab in our DFT code, 9 runs (96 to 97 atoms): 109 to 269 s each on 16 vCPUs (AMD EPYC, Intel Xeon).", "rev-vdW-DF2 single point on a slab in our DFT code, with a search for lower electronic states, 4 runs (96 to 97 atoms): 56 to 473 s each on 16 vCPUs (AMD EPYC, Intel Xeon).", "a search for a fragment's poses with the learned potential PET-MAD (97 atoms): 90 s on 16 vCPUs (AMD EPYC).", "r²SCAN+rVV10 single point on a slab in our DFT code, with a search for lower electronic states, 2 runs (96 to 97 atoms): 139 to 164 s each on 16 vCPUs (AMD EPYC).", "optB88-vdW single point on a slab in our DFT code, with a search for lower electronic states, 2 runs (96 to 97 atoms): 45 to 71 s each on 16 vCPUs (AMD EPYC, Intel Xeon).", "RPBE single point on a slab in our DFT code, with a search for lower electronic states, 2 runs (96 to 97 atoms): 30 to 79 s each on 16 vCPUs (AMD EPYC, Intel Xeon).", "rev-vdW-DF2 force constants of an adsorbate by finite differences in our DFT code (97 atoms): 199 s on 16 vCPUs (AMD EPYC)."]}